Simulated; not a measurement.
{"formula": "Ga2S3", "space_group": "P6_1", "property": "point defect", "of": {"defect": "interstitial H"}, "method": {"name": "HSE06 supercell at one k-point, with the atoms held where r²SCAN left them after a search in PBEsol, and corrected for its size", "program": "VASP 6.6.1, with our DFT code for the band gap and the permittivities, and pydefect 0.10.1 for the correction", "known_error": "Hydrogen's levels were 0.09 eV from measured ones on average in eight semiconductors."}, "notes": ["Charges from +1 to −1 were calculated, in a supercell of 90 atoms whose images lie 11.2 Å apart. There, at one mean-value k-point, away from Γ, VASP relaxed twelve defect structures with PBEsol, and then, with r²SCAN, the best at each charge that the defect held. A relaxation stops, often at its first step in the second functional, once it is predicted to gain under 4 meV more in the first or 8 meV in the second, and that gain is counted. One that runs out of steps may have up to 50 meV left. The size correction (after Kumagai and Oba) uses a static permittivity of 8.5 to 10.9 by axis.", "Only its likeliest places were calculated, so a lower one may have been missed. Only the nearest neighbours are listed, so longer bonds may be left out.", "The remaining notes are on the crystal's structure and ground state.", "The gap in r²SCAN is typically 20 to 30% too narrow, by our tests."], "caution": "Some of these results are doubtful; see the notes after them.", "values": {"host_band_gap_eV": 2.93, "stable_charges": [1, -1], "transition_levels": [{"charges": "+1/-1", "above_valence_band_eV": 2.11, "below_conduction_band_eV": 0.81}]}, "structure": {"cell": {"a": 6.477, "c": 18.14}, "sites": [["Ga", "6a", 0.0055, 0.3316, 0], ["Ga", "6a", 0.0183, 0.364, 0.6636], ["S", "6a", 0.0014, 0.3457, 0.872], ["S", "6a", 0.0149, 0.3337, 0.5363], ["S", "6a", 0.0138, 0.6744, 0.7113]], "relaxed_in": "r²SCAN", "starting_structure": "a calculated one from the Materials Cloud three-dimensional crystals database, as copied in the data set Massive Atomic Diversity"}, "ground_state": {"method": "r²SCAN", "program": "our DFT code", "energy_above_hull_meV_per_atom": 0, "magnetic_order": "none"}, "notes_on_the_results": {"notes": ["VASP then ran HSE06 on four of the defect's structures and on the perfect cell, with the atoms held. Those are the states that were stable in r²SCAN or might become so, and the hybrid hasn't tested any other charge. The valence-band top is the perfect cell's highest level, moved by r²SCAN's step from its k-point to the true top, and the gap of 2.9 eV is HSE06's by our DFT code.", "As the Fermi level rises through the gap, the defect's charge goes from +1 to −1. (+1/−1) lies 2.11 eV above the valence-band top and 0.81 eV below the conduction-band bottom. It takes more than one electron at once (negative U), and there the charge 0 lies 0.57 eV higher.", "Counting from the valence-band top, the study from r²SCAN's energies, in the same gap, has (+1/−1) at 2.03 eV.", "At a charge of +1, it has 1 S at 1.40 Å. At a charge of −1, it has 1 Ga at 1.50 Å, and one Ga atom has moved 1.0 Å towards it.", "HSE06 often makes so wide a gap too narrow, by a few tenths of an eV or, in the widest, by over 2 eV, so levels may lie further from one edge or both than is given, and one just inside the true gap may be missed."]}, "run_times": {"this_property": ["Our DFT code, r²SCAN single point (30 atoms, 32 k-points): 25 s on 4 vCPUs (AMD EPYC).", "Our DFT code, HSE06 single point with band energies (30 atoms, 32 k-points, bands at 2 k-points): 3.2 min on 32 vCPUs (AMD EPYC).", "Our DFT code, r²SCAN single point with band energies (30 atoms, 50 k-points, bands at 4 k-points): 13 s on 16 vCPUs (AMD EPYC).", "Our DFT code, r²SCAN DFPT Γ-point phonons, permittivity and Born charges with their ground state (30 atoms, 50 k-points, further k-points of its own for the field's response): 4.8 min on 16 vCPUs (AMD EPYC).", "pydefect, finite-size charge corrections, 20 runs: 2 to 3 s each on 4 vCPUs, summing to 51 s.", "Its runs, timed or not, include those on the perfect crystal, and the semilocal search for the defect's structures."]}}